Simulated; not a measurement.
{"formula": "C2H7BaO8P", "space_group": "P2_1/c", "property": "spin–orbit splittings at the band edges", "method": {"name": "r²SCAN with spin–orbit coupling", "program": "dft", "known_error": "In our tests on 11 semiconductors with no atom heavier than tellurium, r²SCAN's split-off energies were typically 5% under the measured ones (in Carrier and Wei, arXiv:cond-mat/0403409), while its gaps are usually too narrow, and its spin splittings have had only one test against measurement (Sakano et al., arXiv:1205.3005)."}, "notes": ["The bands, and so the gap, were made self-consistent with spin–orbit coupling, with no atom moved.", "The crystal has an inversion, which with time reversal keeps every level twofold, so no band's spins are split.", "Coordinates of k are in the reciprocal axes of the conventional cell.", "The remaining notes are on the crystal's structure and ground state.", "The gap in r²SCAN+rVV10 is typically 20 to 30% too narrow, by our tests."], "values": {"r²SCAN_gap_without_the_coupling_eV": 5.59, "r²SCAN_gap_with_the_coupling_eV": 5.59, "valence_top_at": "Γ", "conduction_bottom_at": "zone-boundary point k = (0.5, 0, 0)", "valence_spin_splitting_meV": 0, "valence_spin_splitting_coefficient_α_eV_Å": 0, "conduction_spin_splitting_meV": 0, "conduction_spin_splitting_coefficient_α_eV_Å": 0}, "structure": {"cell": {"a": 6.18, "b": 11.793, "c": 12.17, "beta": 119.32}, "sites": [["Ba", "4e", 0.1377, 0.0775, 0.1914], ["H", "4e", 0.058, 0.6568, 0.7805], ["H", "4e", 0.2523, 0.5765, 0.1697], ["H", "4e", 0.2419, 0.1331, 0.5119], ["H", "4e", 0.3601, 0.6386, 0.5959], ["H", "4e", 0.3413, 0.6383, 0.2939], ["H", "4e", 0.4349, 0.0486, 0.8129], ["H", "4e", 0.4807, 0.1897, 0.7166], ["C", "4e", 0.204, 0.2007, 0.9331], ["C", "4e", 0.3557, 0.2101, 0.5324], ["P", "4e", 0.3604, 0.6749, 0.9763], ["O", "4e", 0.1298, 0.2304, 0.82], ["O", "4e", 0.1654, 0.1061, 0.9667], ["O", "4e", 0.1911, 0.6067, 0.8512], ["O", "4e", 0.2394, 0.573, 0.247], ["O", "4e", 0.2345, 0.7128, 0.4684], ["O", "4e", 0.4228, 0.2466, 0.1537], ["O", "4e", 0.4258, 0.5959, 0.6767], ["O", "4e", 0.426, 0.6008, 0.0887]], "relaxed_in": "r²SCAN+rVV10", "starting_structure": "a measured one from the Crystallography Open Database"}, "ground_state": {"method": "r²SCAN+rVV10", "program": "dft", "energy_above_hull_meV_per_atom": 95, "magnetic_order": "none"}, "notes_on_the_results": {"notes": ["Without the coupling, neither edge is a threefold level that lies clear of the other bands, so no split-off energy is given."]}, "run_times": {"this_property": ["r²SCAN single point, 2 runs (76 atoms): 10 s (16 k-points) and 20 s (54 k-points) on 16 vCPUs (AMD EPYC).", "r²SCAN single point with band energies, 2 runs (76 atoms, 16 k-points): 35 s (bands at 43 k-points) and 47 s (bands at 49 k-points) on 16 vCPUs (AMD EPYC).", "r²SCAN+SOC single point with band energies (76 atoms, 16 k-points, with a search for the band edges over many further k-points): 74 s on 16 vCPUs (AMD EPYC).", "Together these used 50 vCPU-minutes."]}}